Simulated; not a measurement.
{"material": "amorphous Hf₅₈Nb₂₀Y₁₂La₁₀ oxide", "nominal_atomic_percent": {"Hf": 19.4, "La": 3.34, "Nb": 6.69, "O": 66.56, "Y": 4.01}, "how_its_cells_were_made": "The learned potential PET-MAD-S 1.6 cooled 6 melts of about 100 atoms (starting temperature 4100 to 4500 K) at 91 to 98 K/ps, with its pressure corrected to DFT's, to 45% of their starting temperature, and then to 300 K in a few ps. VASP, in r²SCAN+rVV10 without spin, then relaxed each glass's atoms and volume at 0 K. Springs kept the hot anions from pairing. So fast a quench leaves more disorder than a real glass has, and the composition may really crystallise or unmix.", "cells": 6, "density": {"method": "The volume that VASP's r²SCAN+rVV10 gave after the learned potential's quench.", "known_error": "It was 4% from the measured density (root mean square) in 45 oxide glasses and dense films.", "g_per_cm3": 7.6}, "thermal_conductivity": {"method": "Calculated by the harmonic theory of Allen and Feldman, in r²SCAN+rVV10 without spin, by our plane-wave PAW DFT code. That relaxed each cell's atoms again at its volume, to 0.003 eV/Å, and found its force constants by perturbation theory, at 500 eV and Γ. They were interpolated to 4×4×4 wavevectors, with the long-ranged forces of the Born charges. A mode's diffusivity sums its couplings to the others by the heat flux, and we gave that sum's delta function a Gaussian's standard deviation of 1.1 meV, which is four spacings of the lower half of the modes. The modes have Bose–Einstein statistics, and the structure is frozen at every temperature. Anharmonicity, the long free paths of sound waves, any electrons' heat and a film's interfaces are left out.", "known_error": "It usually reads low, and it failed its check on films. For about 55 bulk oxide glasses at room temperature, it gave a median 0.8 of the measured value, and 0.65 to 1.1 for eight in ten. About a quarter of those were measured as diffusivities, which we multiplied by our own heat capacities. For 19 oxide and nitride films the median was 0.8 too, but that range was 0.5 to 1.6, and it predicted the changes between one laboratory's films no better than assuming none. In–Zn and In–Ga–Zn oxides read 0.45 to 0.75, and no oxide of Hf or Zr could be checked. Other temperatures are nearly unchecked, and the cold values can be much lower still, as Si₃N₄'s was at 100 K.", "numerical_tests": "In tests on three to fourteen oxide cells each, other k-points, a higher cutoff or HSE06 moved the value at 300 K by under 2%. Twice the atoms moved Al₂O₃'s by 2%, and SiO₂'s by −1 ± 8%. VASP's force constants, with our own sum, agreed within 3% in two cells.", "cautions": ["Some of these results are doubtful; see the notes after them."], "at_300_k_w_per_m_k": 0.816, "its_standard_error_over_the_cells": 0.02, "by_cell_at_300_k_w_per_m_k": {"1": 0.863, "2": 0.817, "3": 0.83, "4": 0.848, "5": 0.747, "6": 0.79}, "thermal_diffusivity_at_300_k_mm2_per_s": 0.336, "by_temperature_w_per_m_k": {"100 K": 0.407, "150 K": 0.559, "200 K": 0.673, "250 K": 0.756, "300 K": 0.816, "400 K": 0.891, "500 K": 0.932, "600 K": 0.957}, "notes_on_the_results": {"cautions": ["In cells 1 and 6, some interpolated modes away from Γ are imaginary, and are left out."]}}, "minimum_thermal_conductivity": {"method": "Cahill and Pohl's formula, for comparison, with the speeds of sound from Voigt's averages of VASP's r²SCAN+rVV10 elastic constants. For those a learned potential proposed how the ions follow a strain.", "known_error": "For about 75 oxides and nitrides, the value at 300 K was a median 1.0 times the measured one, and 0.7 to 1.6 for eight in ten. Such cells' Young's moduli average about a fifth under the measured ones, so the speeds are probably a tenth low.", "longitudinal_and_transverse_speeds_km_per_s": [4.67, 2.42], "at_300_k_w_per_m_k": 0.87, "at_high_temperature_w_per_m_k": 0.95}, "thermodynamics": {"method": "Our harmonic sums over the same r²SCAN+rVV10 modes of our DFT code, at constant volume.", "known_error": "They weren't checked against measurements. They leave out anharmonicity, expansion, the glass transition and the configurational entropy.", "heat_capacity_j_per_g_k": {"100 K": 0.138, "150 K": 0.203, "200 K": 0.254, "250 K": 0.292, "300 K": 0.319, "400 K": 0.354, "500 K": 0.374, "600 K": 0.386}, "vibrational_entropy_at_300_k_j_per_k_and_mole_of_atoms": 20.8, "zero_point_energy_mev_per_atom": 66.3}, "vibrations": {"method": "Our sums over the same harmonic r²SCAN+rVV10 modes and Allen–Feldman diffusivities of our DFT code, with the cells pooled. A participation ratio is 1 where all atoms share a mode's energy equally.", "known_error": "They weren't checked against measurements. In four cells of various glasses, VASP's wavenumbers agreed within about 5 cm⁻¹ (root mean square). So small a cell describes the lowest band poorly, and overstates a localised mode's participation ratio.", "columns": ["per cent of the modes", "their mean diffusivity in mm²/s", "per cent of the conductivity at 300 K", "their mean participation ratio at Γ", "per cent of the infrared intensity at Γ, by the Born charges of every cell"], "by_wavenumber_per_cm": {"0 to 50": [2.1, 0.788, 6.4, 0.19, 0.2], "50 to 100": [8.4, 0.463, 14.9, 0.23, 0.9], "100 to 150": [10.2, 0.384, 14.7, 0.29, 2.2], "150 to 200": [9.4, 0.338, 11.7, 0.35, 4.0], "200 to 250": [8.7, 0.274, 8.5, 0.39, 6.7], "250 to 300": [7.5, 0.267, 6.8, 0.37, 10.3], "300 to 350": [7.1, 0.291, 6.6, 0.36, 13.7], "350 to 400": [6.7, 0.302, 6.0, 0.33, 12.1], "400 to 450": [6.7, 0.297, 5.5, 0.32, 11.7], "450 to 500": [6.7, 0.285, 4.9, 0.3, 9.0], "500 to 550": [5.8, 0.288, 3.9, 0.28, 7.2], "550 to 600": [5.5, 0.294, 3.4, 0.26, 7.3], "600 to 650": [4.0, 0.323, 2.5, 0.26, 4.9], "650 to 700": [3.1, 0.313, 1.7, 0.27, 3.1], "700 to 750": [3.1, 0.287, 1.4, 0.24, 2.2], "750 to 800": [2.6, 0.2, 0.7, 0.17, 2.1], "800 to 850": [1.6, 0.106, 0.2, 0.08, 1.1], "850 to 900": [0.8, 0.059, 0.0, 0.04, 1.1], "900 to 950": [0.2, 0.025, 0.0, 0.02, 0.2]}}, "dielectric_response": {"method": "Perturbation theory in r²SCAN+rVV10 by our DFT code, on a shifted 2×2×2 mesh, with the ions' part from the harmonic modes at Γ. One soft mode can dominate that part in a cell, so these are medians over every cell.", "known_error": "These weren't themselves checked against measurements. In 356 oxide cells both constants were a median 2% above those of a method in VASP, whose static constant erred by about 25% against measured oxides. That one was 1.6 to 1.8 times too high for five of nine films with much La or Zr, and only 0.4 to 0.6 of the four highest measured constants, those of Nb₂O₅, SrTa₂O₆, LaLuO₃ and a bismuth borate.", "electronic_dielectric_constant": 4.42, "static_dielectric_constant": 21.9, "mean_born_charges_e": {"Hf": 5.04, "La": 4.39, "Nb": 5.66, "O": -2.49, "Y": 4.02}}, "run_times": ["r²SCAN+rVV10 relaxation, perturbation theory with a field and Allen–Feldman sums in our DFT code, 6 runs (98 to 102 atoms): 737 to 890 s each on 16 vCPUs (AMD EPYC)."]}